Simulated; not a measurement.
{"formula": "Sr3SbBO3", "space_group": "P6_3/mmc", "property": "point defect", "of": {"defect": "Sb vacancy"}, "method": {"name": "r²SCAN supercell at one k-point, searched from several starting structures in PBEsol, corrected for its size, and set against HSE06's band edges", "program": "VASP 6.6.1, with our DFT code for the band edges and the permittivity, and pydefect 0.10.1 for the correction", "known_error": "Seven anion vacancies' levels were 0.6 eV from measured ones on average; formation energies were 0.5 eV off for Schottky and Frenkel pairs, nearly all in halides, and a like calculation of neutral oxygen vacancies was 0.8 eV off."}, "notes": ["Charges from +3 to −1 were calculated, in a supercell of 64 atoms whose images lie 10.7 Å apart. There, at one mean-value k-point, away from Γ, VASP relaxed eleven defect structures with PBEsol, and then, with r²SCAN, the best at each charge that the defect held. A relaxation stops, often at its first step in the second functional, once it is predicted to gain under 4 meV more in the first or 8 meV in the second, and that gain is counted. One that runs out of steps may have up to 50 meV left. The size correction (after Kumagai and Oba) uses a static permittivity of 10.4 to 11.3 by axis.", "The remaining notes are on the crystal's structure and ground state.", "The gap in r²SCAN is typically 20 to 30% too narrow, by our tests.", "With spin–orbit coupling a gap in r²SCAN is usually too narrow, so it needn't be nearer the real one than the gap without."], "caution": "Some of these results are doubtful; see the notes after them.", "values": {"host_band_gap_eV": 2.93, "stable_charges": [2, 1, 0, -1], "transition_levels": [{"charges": "+2/+1", "above_valence_band_eV": 0.83, "below_conduction_band_eV": 2.1}, {"charges": "+1/0", "above_valence_band_eV": 2.41, "below_conduction_band_eV": 0.52}, {"charges": "0/-1", "above_valence_band_eV": 2.77, "below_conduction_band_eV": 0.15}], "formation_energy_with_fermi_level_at_valence_band_top_eV": {"+2": -0.8, "+1": 0.03, "0": 2.44, "-1": 5.21}, "formation_energy_with_fermi_level_in_mid_gap_eV": 1.5, "growth_for_these_energies": {"favours_the_defect": "most", "chemical_potentials_from_elements_at_0_K_eV": {"Sb": -2.37}, "in_equilibrium_with": ["solid SrB₆ from the Materials Project", "solid Sr₃(BO₃)₂ from the Materials Project", "solid SrO from the Materials Project"]}, "opposite_growth": {"chemical_potentials_from_elements_at_0_K_eV": {"Sb": 0.0}, "in_equilibrium_with": ["elemental Sb"], "adds_to_formation_energy_eV": 2.37}, "unpaired_electrons": {"+2": 1, "+1": 0, "0": 1, "-1": 2}, "capture_of_a_carrier": {"charge_before": 2, "captures": "electron", "zero_phonon_line_eV": 2.1, "relaxation_energy_eV": 0.48, "mean_phonon_energy_meV": 37, "huang_rhys_factor": 13.1, "classical_barrier_to_nonradiative_capture_eV": 1.38, "emission_peak_if_radiative_eV": 1.62, "emission_width_at_300_K_eV": 0.4}}, "structure": {"cell": {"a": 5.344, "c": 13.673}, "sites": [["Sr", "2b", 0, 0, 0.25], ["Sr", "4f", "1/3", "2/3", 0.6112], ["Sb", "2a", 0, 0, 0], ["B", "2c", "1/3", "2/3", 0.25], ["O", "6h", 0.4829, 0.9658, 0.25]], "relaxed_in": "r²SCAN", "starting_structure": "a calculated one, made by putting other elements into a structure from the Materials Project or the Crystallography Open Database and relaxing it with the learned potential PET-OMat"}, "ground_state": {"method": "r²SCAN", "program": "our DFT code", "energy_above_hull_meV_per_atom": 0, "magnetic_order": "none"}, "notes_on_the_results": {"notes": ["Aligned by the mean electrostatic potential, HSE06's valence-band top lies 0.24 eV below r²SCAN's, and its conduction-band bottom 0.12 eV above r²SCAN's, whose gap is 2.57 eV with the supercell's settings. These values leave out spin–orbit coupling, which narrows the ground state's gap by 0.15 eV. Unless it is said below, a deep level stays put while those edges move, so its depth changes by that edge's shift.", "At a charge of +2, with one unpaired electron, its 8 nearest Sr (at first 3.43 Å away) move about 0.15 Å outwards. At a charge of +1, its 8 nearest Sr (at first 3.43 Å away) move about 0.05 Å outwards. At a charge of 0, with one unpaired electron and 66% of the atoms' spin on eight Sr, its 8 nearest Sr (at first 3.43 Å away) move by under 0.05 Å on average. At a charge of −1, with two unpaired electrons and 65% of the atoms' spin on eight Sr, its 8 nearest Sr (at first 3.43 Å away) move about 0.05 Å inwards.", "At a charge of +2 the defect can capture an electron from the conduction-band bottom, which frees 2.10 eV. The atoms then move, by 2.5 amu^½ Å in mass-weighted distance, and give 0.48 eV to phonons, so the emission peaks at 1.62 eV. Of that relaxation, 0.23 eV is the correction for the cell's size, mostly for the ions' polarisation beyond it. The motion and its forces are only those within the cell. By the forces that set off that motion, the phonons' mean energy is 37 meV, and so the Huang–Rhys factor is 13. That makes the band 0.31 eV wide at half its height in the cold, and 0.40 eV at 300 K. The two states' parabolas cross 1.4 eV up, which is the classical barrier to capture without light. Any error in HSE06's gap passes into these energies. Stiff modes rule the phonons' mean energy, so the Huang–Rhys factor is a lower bound. In our tests in GaN, this method's emission peaks were 0.15 to 0.9 eV too low.", "These numbers aren't settled, and are only for information. With the Fermi level at the valence-band top, the formation energy came out at 0.01 eV at a charge of +3.", "O₂ is taken as no richer than at 1000 K and 1 bar, and all else is at 0 K. With the Fermi level less than 0.40 eV above the valence-band top its energy is below zero, so it would form until it had pushed the Fermi level back.", "Each charge's spin was chosen at a k-point that splits degenerate levels, and in PBEsol unless another came close there, so a higher one may be the true one. HSE06 often makes so wide a gap too narrow, by a few tenths of an eV or, in the widest, by over 2 eV, so levels may lie further from one edge or both than is given, and one just inside the true gap may be missed. The edges' error also passes into the formation energies of charged states, and of those with a shallow or localised carrier."]}, "run_times": {"this_property": ["Our DFT code, r²SCAN single point (16 atoms, 50 k-points): 6 s on 4 vCPUs (AMD EPYC 9R45).", "Our DFT code, HSE06 single point with band energies (16 atoms, 50 k-points, bands at 3 k-points): 56 s on 16 vCPUs (AMD EPYC).", "Our DFT code, r²SCAN single point with band energies (16 atoms, 108 k-points, bands at 4 k-points): 11 s on 4 vCPUs (Intel Xeon Platinum 8375C).", "Our DFT code, r²SCAN DFPT Γ-point phonons, permittivity and Born charges with their ground state (16 atoms, 50 k-points, further k-points of its own for the field's response): 5.2 min on 4 vCPUs (Intel Xeon Platinum 8175M).", "pydefect, finite-size charge corrections, 17 runs: 2 to 3 s each on 4 vCPUs, summing to 40 s.", "Its runs, timed or not, include those on the perfect crystal, and any on an element, but not those behind its hull of competing phases."]}}